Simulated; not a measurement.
{"formula": "Nb3MoO8", "space_group": "Cm", "property": "vacancy", "of": {"defect": "O vacancy", "charge": 0}, "method": {"name": "r²SCAN+U (U = 2.7 eV on Mo) supercell, relaxed in a fixed cell", "program": "dft", "known_error": ""}, "notes": ["Only the neutral defect was calculated, though in a crystal with a gap a charged one may cost less.", "An element's sites are numbered in the order in which the structure lists them.", "The remaining notes are on the crystal's structure and ground state.", "The gap in r²SCAN+U may be too narrow, but a U on Mo or W can also open a gap in a crystal that is really a metal.", "r²SCAN+U can choose the wrong magnetic order, or give one to a crystal that really has none."], "caution": "The crystal's structure or ground state is in some doubt; see the notes after the results.", "values": {"formation_energy_with_its_atom_put_in_its_element_eV": null, "element_as": null, "change_of_net_moment_muB": null}, "structure": {"cell": {"a": 12.698, "b": 4.034, "c": 6.819, "beta": 107.48}, "sites": [["Nb", "2a", 0, 0, 0], ["Nb", "2a", 0.097, 0, 0.5804], ["Nb", "2a", 0.3037, 0, 0.0141], ["Mo", "2a", 0.4032, 0, 0.6029], ["O", "2a", 0.0596, 0, 0.2875], ["O", "2a", 0.143, 0, 0.9359], ["O", "2a", 0.2506, 0, 0.6647], ["O", "2a", 0.3416, 0, 0.2897], ["O", "2a", 0.4592, 0, 0.9453], ["O", "2a", 0.5668, 0, 0.5879], ["O", "2a", 0.8321, 0, 0.9772], ["O", "2a", 0.9449, 0, 0.6518]], "relaxed_in": "r²SCAN+U (U = 2.7 eV on Mo)", "starting_structure": "a calculated one from the Alexandria database"}, "ground_state": {"method": "r²SCAN+U", "program": "dft", "energy_above_hull_meV_per_atom": 108, "magnetic_order": "antiferromagnetic", "kind_of_order_is_decided_in_this_method": false}, "notes_on_the_results": {"notes": ["Its energy isn't settled. The crystal itself has a lower form, into which the defect lets it relax. With the atom put back, the supercell of 96 atoms relaxes to 11 meV per atom under the crystal, or 1.03 eV in all. There Nb has moved furthest, by 0.27 Å, and to within 0.1 Å the space group is P1. In a supercell of 96 atoms that repeats every 10.8 Å, the calculation gave 4.74 eV for the vacancy on O8, against O₂'s fitted energy. The vacancy is set against the supercell relaxed without it, which lies 1.03 eV under the undistorted crystal. A lone vacancy's energy in this crystal may be very different, so nothing here counts as a value. A learned potential (PET-OMat) finds the crystal itself ready to distort, as DFT does, so DFT started from the undistorted crystal. Other minima weren't looked for, and one may be lower.", "The remaining notes are on the crystal's structure and ground state.", "Started from a learned potential's guess instead, DFT relaxes the crystal into another form, with space group P1 and 13.73 Å³ per atom, which is 19 meV per atom lower, and which the energy above the hull doesn't count.", "The lowest calculated mixture of competing phases rests on the fitted energy of Mo, with which that metal's compounds are usually off by 0.1 eV for each of its atoms, and seldom by over 0.3. Alloys and other metal-rich compounds of Mo are left out in r²SCAN+U, and one of them might lower the mixture.", "In its magnetic order, a distortion strains the crystal by up to 0.2% and shifts atoms by up to 0.02 Å, which is averaged out in the structure that is given."]}, "run_times": {"this_property": ["The learned potential PET-OMat, relaxations of a supercell with a vacancy (95 atoms, 8 defect positions): 1.9 min on 16 vCPUs (Intel Xeon).", "r²SCAN+U relaxation in a fixed cell, 24 runs (8 k-points, spin-polarised): from 2.6 min (96 atoms, 8 steps) to 9.5 min (95 atoms, 22 steps) on 16 vCPUs (AMD EPYC), summing to 2.6 h.", "r²SCAN+U single point, 5 runs (spin-polarised): from 18 s (24 atoms, 32 k-points) to 5.5 min (95 atoms, 36 k-points) on 16 vCPUs (AMD EPYC), summing to 16 min.", "Together these used 46 vCPU-hours.", "Its runs, timed or not, include those on the perfect crystal, but not any shared ones behind its element's energy."]}}